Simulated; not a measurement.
{"formula": "AsS2", "space_group": "C2/m", "property": "band gap under pressure", "method": {"name": "r²SCAN+rVV10, from cells of slightly less and more volume with the shape and atoms relaxed, at 0 K", "program": "dft", "known_error": "In our tests of r²SCAN on nine mostly stiff crystals without moments, the gap's dE/d ln V was on average 1.0 eV from the measured one and its dE/dP 7 meV per GPa, though a soft crystal's error per GPa can be many times that."}, "notes": ["Its molecules, chains or layers are only weakly bound to one another, so the modulus, and any slope per GPa, is rough.", "The remaining notes are on the crystal's structure and ground state.", "The gap in r²SCAN+rVV10 is typically 20 to 30% too narrow, by our tests."], "caution": "Some of these results are doubtful; see the notes after them.", "structure": {"cell": {"a": 14.67, "b": 3.686, "c": 11.421, "beta": 123.25}, "sites": [["As", "4i", 0.1286, 0, 0.4382], ["As", "4i", 0.1812, 0, 0.0598], ["S", "4i", 0.1718, 0, 0.8567], ["S", "4i", 0.2917, 0, 0.643], ["S", "4i", 0.4161, 0, 0.4415], ["S", "4i", 0.4691, 0, 0.0624]], "relaxed_in": "r²SCAN+rVV10", "starting_structure": "a guess, made by putting other elements into another crystal's structure, and relaxing or resizing it with learned potentials"}, "values": {"gap_slope_with_pressure_meV_per_GPa": 18.6, "gap_slope_with_log_volume_eV": -0.43, "least_direct_gap_slope_with_log_volume_eV": 2.58, "hydrostatic_bulk_modulus_GPa": 23.1}, "ground_state": {"method": "r²SCAN+rVV10", "program": "dft", "energy_above_hull_meV_per_atom": 59, "band_gap_eV": 1.19, "magnetic_order": "none"}, "notes_on_the_results": {"notes": ["With 2% less and more volume (steps of 0.02 in ln V), and the shape and atoms relaxed, the pressure changes by +0.51 and −0.41 GPa, which is a bulk modulus of 23.1 GPa. Each 1% of volume changes a by −0.01%, b by 0.13% and c by 0.47%, and the angles too.", "The r²SCAN+rVV10 gap changes by +9 meV when squeezed and by −8 meV when stretched, so dE/d ln V is −0.43 eV and dE/dP is 18.6 meV per GPa.", "The least direct gap changes by −52 meV when squeezed and by +51 meV when stretched, so its dE/d ln V is 2.58 eV and its dE/dP is −112.0 meV per GPa.", "Its elastic constants didn't settle whether the structure is mechanically stable, and these results are for it with its symmetry kept.", "A slope of under 1 eV in the volume is within the method's error, so even its sign is unsure.", "The remaining notes are on the crystal's structure and ground state.", "Another structure of this formula, one from OQMD in space group C2, lies 44 meV per atom below the crystal.", "Another structure of this formula, one from the Materials Project in space group P2_1, whose strongest bonds, judged by their lengths, form chains, lies 41 meV per atom below the crystal."]}, "run_times": {"this_property": ["r²SCAN+rVV10 relaxation in a fixed cell, 7 runs (12 atoms, 144 k-points): from 9 s (1 step) to 21 s (5 steps) on 16 vCPUs (AMD EPYC), summing to 99 s.", "r²SCAN+rVV10 single point with band energies, 3 runs (12 atoms, bands at 40 k-points): from 6 s (36 k-points) to 8 s (40 k-points) on 16 vCPUs (AMD EPYC), summing to 21 s.", "Together these used 32 vCPU-minutes."]}}